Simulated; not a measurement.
{"formula": "LaPO4", "space_group": "P2_1/c", "property": "the gap, split-off energies, and Rashba and valley splittings of an insulator", "method": {"name": "a study of the band edges with spin–orbit coupling, starting from the crystal as relaxed in r²SCAN", "program": "dft", "settings": {"functional": "r2SCAN"}, "run_in": "r²SCAN with spin–orbit coupling", "as_run": ["The DFT code calculated the crystal again in r²SCAN with spin–orbit coupling, self-consistently and with no atom moved."], "in_general": "The DFT code finds the band edges self-consistently with spin–orbit coupling, on the ground state's structure. A Rashba or other linear coefficient is half the slope at which the spins' branches part, from where time reversal joins them. In r²SCAN, split-off energies lie typically 5% under the measurements in Carrier and Wei (arXiv:cond-mat/0403409). One giant Rashba splitting matches Sakano's photoemission (arXiv:1205.3005). The gaps are too narrow. The DFT code gives the levels and spins. Our own scripts take their differences and slopes, and take the crystal field out of a split-off energy by Hopfield's model."}, "notes": ["The DFT code calculated the crystal again in r²SCAN with spin–orbit coupling, self-consistently and with no atom moved.", "The crystal has an inversion, which with time reversal keeps every level twofold, so no band's spins are split."], "values": {"band_gap_with_spin–orbit_coupling_in_r²SCAN_in_eV": 5.34, "split-off_energy_of_the_valence_edge_in_r²SCAN_in_eV": null, "spin_splitting_at_the_valence_edge_in_r²SCAN_in_meV": 0, "linear_coefficient_of_the_valence_edge's_spin_splitting_in_r²SCAN_in_eV_Å": 0, "share_of_Rashba's_pattern_in_the_valence_edge's_spins_in_r²SCAN_in_%": 0, "share_of_the_valence_edge's_spins_on_one_axis_in_r²SCAN_in_%": null, "overall_share_of_the_valence_edge's_spins_on_one_axis_in_r²SCAN_in_%": null, "split-off_energy_of_the_conduction_edge_in_r²SCAN_in_eV": null, "spin_splitting_at_the_conduction_edge_in_r²SCAN_in_meV": 0, "linear_coefficient_of_the_conduction_edge's_spin_splitting_in_r²SCAN_in_eV_Å": 0, "share_of_Rashba's_pattern_in_the_conduction_edge's_spins_in_r²SCAN_in_%": 0, "share_of_the_conduction_edge's_spins_on_one_axis_in_r²SCAN_in_%": null, "overall_share_of_the_conduction_edge's_spins_on_one_axis_in_r²SCAN_in_%": null, "valley_splitting_of_the_valence_edge_in_r²SCAN_in_meV": 0}, "structure": {"cell": {"a": 6.511, "b": 7.098, "c": 8.299, "beta": 126.42}, "sites": [["La", "4e", 0.1818, 0.16, 0.2826], ["P", "4e", 0.3078, 0.6637, 0.1953], ["O", "4e", 0.1172, 0.6694, 0.6194], ["O", "4e", 0.1959, 0.5078, 0.2507], ["O", "4e", 0.3292, 0.6074, 0.0264], ["O", "4e", 0.4187, 0.215, 0.1291]], "relaxed_in": "r²SCAN", "starting_structure": "a measured one from the Crystallography Open Database"}, "notes_on_the_results": {"notes": ["Band gap with the coupling: 5.34 eV, indirect, from the zone-boundary point k = (0.5, 0, 0) to a point near k = (0.31, 0, −0.4), against 5.37 eV without it. At the valence edge's k-point the direct gap is only 15 meV wider. Here k is in the reciprocal axes of the conventional cell.", "Without the coupling, neither edge is a threefold level that lies clear of the other bands, so no split-off energy is given."]}, "run_times": {"this_calculation": ["r²SCAN+SOC single point with band energies (24 atoms, 36 k-points, with a search for the band edges over many further k-points): 7.0 min on 16 vCPUs (AMD EPYC)."]}}